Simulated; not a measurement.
{"formula": "NiTaO4", "space_group": "I4_1md", "property": "refractive index and optical absorption", "method": {"name": "r²SCAN+U by independent particles, moved to HSE06's gap, without excitons, local fields, phonons or spin–orbit coupling", "program": "dft", "known_error": "We have no test on magnets, and in our tests on 54 other crystals with direct gaps over 1.2 eV, it missed the refractive index measured below the gap by 3% on average."}, "notes": ["The onsets share the error of HSE06's gap. In our tests on 44 magnetic insulators of 3d metals, HSE06 missed the measured gap, mostly an edge of absorption, by 0.7 eV on average, and was usually too wide.", "The remaining notes are on the crystal's structure and ground state.", "In our tests on oxides, the gap in r²SCAN with a U missed measured ones by 0.5 eV on average, and was about as often too wide as too narrow.", "r²SCAN+U can choose the wrong magnetic order, or give one to a crystal that really has none."], "caution": "Some of these results are doubtful; see the notes after them.", "structure": {"cell": {"a": 6.614, "c": 5.885}, "sites": [["Ni", "4a", 0, 0, 0], ["Ta", "4a", 0, 0, 0.4958], ["O", "8b", 0, 0.1905, 0.2457], ["O", "8b", 0, 0.1975, 0.7545]], "relaxed_in": "r²SCAN+U (U = 2.4 eV on Ni)", "starting_structure": "a calculated one from the Alexandria database"}, "values": {"refractive_index_at_long_wavelengths": 2.72, "electronic_permittivity": 7.42, "refractive_index_at_589_nm": 3.86, "refractive_index_at_589_nm_by_polarisation": {"across c": 3.92, "along c": 3.74}, "birefringence_at_long_wavelengths": 0.113, "birefringence_at_589_nm": 0.181, "abbe_number": null, "onset_of_direct_absorption_at_1_per_μm_eV": 2.14, "onset_above_band_gap_eV": 0.07, "onset_of_direct_absorption_at_10_per_μm_eV": 2.2, "direct_absorption_at_589_nm_per_μm": 0.088, "efficiency_of_an_ideal_solar_cell_0.5_μm_thick_by_direct_absorption_percent": 19.3}, "ground_state": {"method": "r²SCAN+U", "program": "dft", "energy_above_hull_meV_per_atom": 90, "magnetic_order": "ferromagnetic"}, "notes_on_the_results": {"notes": ["Every transition is moved up by 1.16 eV, which makes the least direct gap 2.10 eV, as in HSE06. The band gap in HSE06 is 2.07 eV, and without phonons nothing is absorbed between the two.", "The transition across r²SCAN+U's least direct gap, at Γ, is forbidden or nearly so: its Kane energy 2|p|²/m is under 0.01 eV. The first transition at that point whose mean Kane energy is 1 eV or more lies 2.77 eV higher. But absorption is strong just above that gap, so the transition across the least direct gap doesn't describe the edge.", "The polarisations' onsets lie close together: their spread, from where one reaches 1 per μm to where all do, is 0.03 eV.", "Up to 9 eV, the mean ε₂, smoothed, has peaks of 13 at 2.4 eV and 7.1 at 6.2 eV.", "Light of 589 nm lies above the direct gap, so the index there is the real part of a complex one, which we haven't tested and which can change fast with the wavelength. The mean index doesn't rise from 656 nm to 486, where it is 3.31 and 3.18, so it has no Abbe number.", "Sunlight (AM1.5G) offers 13.0 mA/cm² above the band gap of 2.07 eV, of which a film 500 nm thick on a mirror, with no reflection at its front, absorbs 11.8. With only the radiative loss of a perfect absorber with that gap, a film's efficiency would be 19.3%. That is as uncertain as the absorption near the edge.", "The shift exceeds the gap that it corrects, so the strength of the absorption near the edge is uncertain. Where that absorption is strong, the index is uncertain too, even at long wavelengths. In a magnet one shift for all transitions is crude, and those within an ion's own shell, which colour many such crystals, are missing."]}, "run_times": {"this_property": ["HSE06 single point with band energies (12 atoms, 4×4×4 k-mesh, bands at 3 k-points, spin-polarised): 42 s on 16 vCPUs (Intel Xeon).", "r²SCAN+U single point with independent-particle optics, 2 runs (12 atoms, 384 k-points, spin-polarised): 87 s (1 k-point for the optics, 36 empty bands) and 10 min (51 empty bands) on 4 vCPUs (AMD EPYC).", "Together these used 59 vCPU-minutes."]}}